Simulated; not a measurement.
{"formula": "Ba2TiO4", "space_group": "I4/mmm", "property": "band gap", "method": {"name": "HSE06, without phonons or spin–orbit coupling, but for the values that name the coupling", "program": "dft", "known_error": "In our tests on 25 oxides of early transition metals to which it gave 2 to 4 eV, HSE06 missed the measured gap, mostly an edge of absorption, by 0.4 eV on average, and was usually too wide."}, "notes": ["HSE06's band edges were sought on its k-mesh, at points where the ground state's bands lie at or near their edges, and where its own levels pointed to a narrower gap. So a place that symmetry doesn't fix is usually taken from those bands, and is only rough.", "Coordinates of k are in the reciprocal axes of the conventional cell."], "values": {"band_gap_eV": 3.29, "gap_type": "indirect", "valence_top_at": "near k = (0.29, 0, 0)", "conduction_bottom_at": "Γ", "least_direct_gap_eV": 3.47, "least_direct_gap_at": "zone-boundary point k = (0, 0, 1)", "band_gap_with_spin_orbit_eV": 3.29}, "structure": {"cell": {"a": 4.006, "c": 13.346}, "sites": [["Ba", "4e", 0, 0, 0.3554], ["Ti", "2a", 0, 0, 0], ["O", "4c", 0, 0.5, 0], ["O", "4e", 0, 0, 0.1478]], "relaxed_in": "r²SCAN", "starting_structure": "a calculated one from the Alexandria database"}, "ground_state": {"method": "r²SCAN", "program": "dft", "energy_above_hull_meV_per_atom": 15, "band_gap_eV": 2.2, "magnetic_order": "none"}, "notes_on_the_results": {"notes": ["Spin–orbit coupling doesn't change the gap in r²SCAN on this structure, and so is taken not to change HSE06's.", "The remaining notes are on the crystal's structure and ground state.", "The crystal lies 15 meV per atom above another structure of this formula, a measured one (COD 2107242) in space group P2_1/c."]}, "run_times": {"this_property": ["HSE06 single point with band energies (7 atoms, 147 k-points, bands at 2 k-points): 13 s on 16 vCPUs (AMD EPYC).", "r²SCAN+SOC single point with band energies (7 atoms, 100 k-points, with a search for the band edges over many further k-points): 9 s on 16 vCPUs (AMD EPYC).", "Together these used 5.9 vCPU-minutes.", "Of these, the runs added for a study of the band edges with spin–orbit coupling (methods run: r²SCAN+SOC) used 2.4 vCPU-minutes.", "A calculation may also rest on runs that weren't added for it."]}}